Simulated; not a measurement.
{"formula": "KAl3(SO4)2(OH)6", "space_group": "R-3m", "property": "relaxed structure and ground state", "method": {"name": "RPBE", "program": "dft", "in_general": "The crystal is relaxed with density functional theory in a plane-wave PAW code, using RPBE, a GGA functional, with spin. DFT starts from a learned potential's guess (PET-MAD or PET-OMat) where that lies near the starting structure, and from the starting structure too where the guess goes far. A few collinear magnetic orders are tried wherever a moment survives, and the relaxation keeps the starting symmetry unless such an order lowers it. All this is at 0 K, for perfectly ordered crystals, without zero-point energy, spin–orbit coupling, a Hubbard U or long-range dispersion forces."}, "structure": {"cell": {"a": 7.161, "c": 18.716}, "sites": [["K", "3a", 0, 0, 0], ["Al", "9d", 0.5, 0, 0.5], ["H", "18h", 0.1414, 0.8586, 0.5534], ["S", "6c", 0, 0, 0.2947], ["O", "6c", 0, 0, 0.373], ["O", "18h", 0.1144, 0.8856, 0.7334], ["O", "18h", 0.1258, 0.8742, 0.1412]], "relaxed_in": "RPBE", "starting_structure": "a measured one from the Crystallography Open Database", "before_relaxation": {"space_group": "R-3m", "cell": {"a": 7.02, "c": 17.223}, "sites": [["K", "3a", 0, 0, 0], ["Al", "9d", 0.5, 0, 0.5], ["H", "18h", 0.1593, 0.8407, 0.5467], ["S", "6c", 0, 0, 0.3029], ["O", "6c", 0, 0, 0.3871], ["O", "18h", 0.1155, 0.8845, 0.7266], ["O", "18h", 0.1259, 0.8741, 0.1426]]}}, "values": {"volume_Å3_per_atom": 10.65, "density_g_per_cm3": 2.48, "formation_energy_eV_per_atom": -1.662, "band_gap_eV": 5.35, "least_direct_gap_eV": 5.75, "magnetic_order": "none"}, "measured": ["Measured at an unlisted temperature: a = 7.020 Å and c = 17.223 Å (Neues Jahrbuch für Mineralogie, Monatshefte, page 406, 1976; COD 9009284). The relaxed volume is 13.1% larger. In the measured cell, the relaxed fractional coordinates put every atom within 0.25 Å of its measured place."], "notes_on_the_results": {"notes": ["Relaxed KAl₃(SO₄)₂(OH)₆: space group R-3m, 26 atoms in the primitive cell, 10.65 Å³ per atom, 2.48 g/cm³", "Neighbours: K has 12 O (6 at 2.99 and 6 at 3.07 Å). Al has 6 O (4 at 1.93 and 2 at 1.98 Å) [AlO₆ octahedron]. H has 1 O at 0.97 Å, and faces 1 O at 2.23 Å (O–H···O 174°). S has 4 O (1 at 1.47 and 3 at 1.51 Å). O1 has 1 S at 1.47 Å. O2 has 1 S at 1.51 Å, 1 Al at 1.98 Å (S–O–Al 129°) and 1 K at 2.99 Å. O3 has 1 H at 0.97 Å, 2 Al at 1.93 Å (Al–O–Al 137°) and 1 K at 3.07 Å. The shortest Al–Al distance is 3.58 Å and K–Al 3.74 Å.", "DFT ends in this structure both from the starting structure and from a learned potential's guess.", "Formation energy: −1.662 eV per atom, from bcc K (space group Im-3m), fcc Al (space group Fm-3m), H₂ molecules, orthorhombic S₈ (space group Fddd) and O₂ molecules.", "Magnetism: no moments survive from a start with parallel spins.", "Band gap (RPBE): 5.35 eV, indirect, from the zone-boundary point k = (0.5, 0, 0.5) to Γ. The least direct gap is 5.75 eV, at Γ. Here k is in the reciprocal axes of the conventional cell."]}, "run_times": {"this_calculation": ["RPBE single point, 3 runs (26 atoms): from 9 s (162 k-points) to 11 s (50 k-points, spin-polarised) on 4 vCPUs (AMD EPYC), summing to 30 s.", "RPBE relaxation, 4 runs (26 atoms): from 6 s (3×3×3 k-mesh, 2 steps) to 22 s (50 k-points, 11 steps) on 4 vCPUs (AMD EPYC), summing to 51 s.", "RPBE single point with band energies, 2 runs (26 atoms, 50 k-points): 8 s (bands at 8 k-points) and 9 s (bands at 33 k-points) on 4 vCPUs (AMD EPYC).", "Together these used 6.5 vCPU-minutes."]}}